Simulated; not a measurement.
{"material": "Y2RhSi3", "space_group": "P6_3/mmc (194)", "method": "Plane-wave PAW DFT in our DFT code, on a perfect, fully ordered crystal, which may really be disordered, or stable only at another pressure or temperature. The main method, r²SCAN, relaxed it at 0 K within its space group, and searched its primitive cell for a lower electronic or magnetic state. Its Fermi surface is in r²SCAN, PBEsol, LAK (the meta-GGA of Lebeda, Aschebrock and Kümmel), HSE06 and r²SCAN with spin–orbit coupling, all from that structure and any moments, with no further search. Spin–orbit coupling is left out unless it's named. The interpolated bands were cut into sheets at a row of energies, for a thermal mean at 295 K, and Chambers's formula was summed over the electrons' semiclassical orbits on them, without magnetic breakdown. Except in any section on phonons, the scattering isn't calculated. Every state is assumed to have either the same mean free path λ or the same relaxation time, whose size then cancels from the weak-field Hall coefficient. In r²SCAN, PBEsol, LAK, HSE06 and r²SCAN with spin–orbit coupling the sheets are the program's coarser ones, since the run with the usual ones failed. The Hall tensors for assumed scattering in r²SCAN, PBEsol, LAK, HSE06 and r²SCAN with spin–orbit coupling, at 295 K, and any bands' parts of them, come instead from further runs, in which our own code summed the weak-field limit of Chambers's formula over the sheets' triangles, with no orbits. Those sheets were cut at the usual accuracy, though in r²SCAN, PBEsol, LAK, HSE06 and r²SCAN with spin–orbit coupling without the program's optional refinement.", "definitions": "The Hall tensor R is that of E = (R B) × J, and is negative for electrons. Its mean is a third of its trace. The Hall density is 1/|eR|, from that mean, and counts the carriers only for a single round pocket. ρλ is the resistivity times an equal path, and its mean is that of the mean conductivity. The Hall mobility is the size of the mean R over the mean resistivity, so in an anisotropic metal it mixes directions. It's left out where the anisotropy is extreme, or puts it above the mobility for every choice of axes. The ballistic conductance is per area of the named plane. x lies along a, y in the plane of a and b, and z at right angles to both.", "tests": "Our tests, as shares of a Hall tensor's largest component (or of 0.5e-10 m³/C, if that is more), for assumed scattering: in the main method, finer meshes and sheets moved about 4,000 metals' tensors at 0 K by a median 0.3%, about one in 100 by over 10%, and the worst by 56%. Our own sum over the triangles stands in for the orbits where the usual sheets failed, where ρλ differs over tenfold between directions, or where the tensors at 0 and 295 K lie very far apart. In PBEsol, VASP with BoltzTraP2 repeated 131 cells of up to 8 atoms within a median 2.5% for equal paths and 5% for equal times, though a tenth were over about 20% off, and the worst 73%. The finer settings moved the mean transverse magnetoresistance at 100 T nm by a median 0.3% of itself and up to 20%, where it's over 0.001%. HSE06's k-mesh is twice as coarse as the others', and neither it nor the phonons' meshes were tested.", "lab_check": "Our Hall coefficients missed their lab check, which was fixed beforehand for equal paths. In 15 nonmagnetic compounds at room temperature, two of them silicides and none an aluminide, the main method's differed from the measured ones by a median 59%, with one sign wrong, and 5 of 14 elements' signs were wrong too. For equal times the compounds' differed by 57%, with no sign wrong. With the phonons' own scattering they differed by 39%, with no sign wrong, in the 14 that gave a value. Most of the measurements are of films or were read off figures, and three doubtful ones were left out. Other studies of three of our worst misses, which we looked for only afterwards, differ from those used by up to tenfold and lie nearer to ours, so these figures may overstate our errors up to twofold.", "with_the_phonons'_scattering": "Its phonons weren't calculated, so its stability is unchecked too.", "Hall_coefficient_at_295_K_for_assumed_scattering_1e-10_m3_C": {"r²SCAN": {"equal_mean_free_paths": {"field along a": 1.11, "field along c": 20.8, "mean": 7.68}, "equal_relaxation_times": {"field along a": 3.12, "field along c": 30.0, "mean": 12.1}}, "PBEsol": {"equal_mean_free_paths": {"field along a": 1.3, "field along c": 19.3, "mean": 7.31}, "equal_relaxation_times": {"field along a": 3.73, "field along c": 29.3, "mean": 12.2}}, "LAK": {"equal_mean_free_paths": {"field along a": 2.48, "field along c": 20.2, "mean": 8.37}, "equal_relaxation_times": {"field along a": 3.45, "field along c": 28.8, "mean": 11.9}}, "HSE06": {"equal_mean_free_paths": {"field along a": 2.0, "field along c": 22.0, "mean": 8.68}, "equal_relaxation_times": {"field along a": 2.75, "field along c": 30.8, "mean": 12.1}}, "r²SCAN with spin–orbit coupling": {"equal_mean_free_paths": {"field along a": 0.911, "field along c": 20.9, "mean": 7.58}, "equal_relaxation_times": {"field along a": 3.05, "field along c": 29.8, "mean": 12.0}}}, "its_mean_for_equal_paths": {"sign": "All 5 methods with a value have it positive, though they share that assumption.", "range_across_methods_1e-10_m3_C": 1.37, "as_percent_of_their_mean_size": 17.0}, "from_that_mean": {"r²SCAN": {"sign": "as of holes", "Hall_density_1e22_per_cm3": 0.813, "Hall_density_per_atom": 0.155, "Hall_mobility_for_each_nm_of_path_cm2_V_s": 2.51}, "PBEsol": {"sign": "as of holes", "Hall_density_1e22_per_cm3": 0.853, "Hall_density_per_atom": 0.162, "Hall_mobility_for_each_nm_of_path_cm2_V_s": 2.38}, "LAK": {"sign": "as of holes", "Hall_density_1e22_per_cm3": 0.746, "Hall_density_per_atom": 0.142, "Hall_mobility_for_each_nm_of_path_cm2_V_s": 2.72}, "HSE06": {"sign": "as of holes", "Hall_density_1e22_per_cm3": 0.719, "Hall_density_per_atom": 0.137, "Hall_mobility_for_each_nm_of_path_cm2_V_s": 2.79}, "r²SCAN with spin–orbit coupling": {"sign": "as of holes", "Hall_density_1e22_per_cm3": 0.824, "Hall_density_per_atom": 0.157, "Hall_mobility_for_each_nm_of_path_cm2_V_s": 2.46}}, "by_band_in_r²SCAN_for_equal_paths": {"about": "The bands near the Fermi level, upwards in energy, but for those with next to no part. Two that a screw axis sticks together on a face of the zone count as one.", "bands": [{"percent_of_the_conductivity": 49.6, "part_of_the_mean_Hall_coefficient_1e-10_m3_C": 17.7}, {"percent_of_the_conductivity": 50.4, "part_of_the_mean_Hall_coefficient_1e-10_m3_C": -9.98}]}, "magnetoresistance": {"about": "The rise of the resistivity in a field, in % and to no finer than 0.001, for equal paths. It depends only on the field times the path. A mean is over fields and currents along x, y and z. These values have no lab check.", "transverse_mean": {"r²SCAN": {"100 T nm": 4.7, "1000 T nm": 100.0}, "PBEsol": {"100 T nm": 5.2, "1000 T nm": 110.0}, "LAK": {"100 T nm": 4.6, "1000 T nm": 100.0}, "HSE06": {"100 T nm": 4.2, "1000 T nm": 97.0}, "r²SCAN with spin–orbit coupling": {"100 T nm": 4.8, "1000 T nm": 110.0}}, "longitudinal_mean": {"r²SCAN": {"100 T nm": 2.1, "1000 T nm": 24.0}, "PBEsol": {"100 T nm": 2.3, "1000 T nm": 25.0}, "LAK": {"100 T nm": 2.0, "1000 T nm": 23.0}, "HSE06": {"100 T nm": 1.8, "1000 T nm": 22.0}, "r²SCAN with spin–orbit coupling": {"100 T nm": 2.0, "1000 T nm": 23.0}}, "in_r²SCAN_at_100_T_nm": {"field along x": {"current along x": 2.4, "current along y": 4.9, "current along z": 7.6}, "field along y": {"current along x": 4.9, "current along y": 2.4, "current along z": 7.6}, "field along z": {"current along x": 1.5, "current along y": 1.5, "current along z": 1.4}}}, "Fermi_surface": {"r²SCAN": {"rho_lambda_1e-16_ohm_m2": {"along a": 33.8, "along c": 25.7, "mean": 30.6}, "mean_speed_1e5_m_s": 5.07, "ballistic_conductance_1e15_S_m2": {"(0001)": 0.265, "(10-10)": 0.227, "(11-20)": 0.225, "(10-11)": 0.253}}, "PBEsol": {"rho_lambda_1e-16_ohm_m2": {"along a": 32.7, "along c": 27.4, "mean": 30.7}, "mean_speed_1e5_m_s": 4.8, "ballistic_conductance_1e15_S_m2": {"(0001)": 0.255, "(10-10)": 0.232, "(11-20)": 0.23, "(10-11)": 0.25}}, "LAK": {"rho_lambda_1e-16_ohm_m2": {"along a": 34.9, "along c": 24.8, "mean": 30.7}, "mean_speed_1e5_m_s": 5.15, "ballistic_conductance_1e15_S_m2": {"(0001)": 0.271, "(10-10)": 0.222, "(11-20)": 0.22, "(10-11)": 0.253}}, "HSE06": {"rho_lambda_1e-16_ohm_m2": {"along a": 37.2, "along c": 23.4, "mean": 31.1}, "mean_speed_1e5_m_s": 5.76, "ballistic_conductance_1e15_S_m2": {"(0001)": 0.279, "(10-10)": 0.211, "(11-20)": 0.21, "(10-11)": 0.254}}, "r²SCAN with spin–orbit coupling": {"rho_lambda_1e-16_ohm_m2": {"along a": 34.0, "along c": 26.1, "mean": 30.8}, "mean_speed_1e5_m_s": 5.02, "ballistic_conductance_1e15_S_m2": {"(0001)": 0.262, "(10-10)": 0.226, "(11-20)": 0.224, "(10-11)": 0.251}}}, "at_0_K": {"Hall_coefficient_1e-10_m3_C": {"r²SCAN": {"equal_mean_free_paths": {"field along a": 2.26, "field along c": 23.0, "mean": 9.16}, "equal_relaxation_times": {"field along a": 2.91, "field along c": 30.7, "mean": 12.2}}}, "largest_change_of_a_component_with_finer_meshes_and_sheets_in_r²SCAN": {"equal_mean_free_paths": {"1e-10_m3_C": 0.01, "percent_of_the_largest_component": 0.0}, "equal_relaxation_times": {"1e-10_m3_C": 0.004, "percent_of_the_largest_component": 0.0}}}, "copper_calculated_likewise": {"Hall_coefficient_at_295_K_1e-10_m3_C": {"with_the_phonons'_scattering": {"r²SCAN": -0.399, "PBEsol": -0.389, "RPBE": -0.477}, "equal_mean_free_paths": {"r²SCAN": -0.357, "PBEsol": -0.358, "LAK": -0.35, "HSE06": -0.375}, "equal_relaxation_times": {"r²SCAN": -0.452, "PBEsol": -0.453, "LAK": -0.444, "HSE06": -0.472}}, "transverse_magnetoresistance_at_100_T_nm_percent": {"r²SCAN": 0.027, "PBEsol": 0.027, "LAK": 0.027, "HSE06": 0.028}}, "structure_in_r²SCAN": {"conventional_cell": {"lengths_A": [8.1372, 8.1372, 7.9677], "angles_deg": [90.0, 90.0, 120.0]}, "primitive_vectors_A": [[8.1372, 0.0, 0.0], [-4.0686, 7.047, 0.0], [0.0, 0.0, 7.9677]], "fractional_sites": [["Y", 0.0, 0.0, 0.25], ["Y", 0.0, 0.0, 0.75], ["Y", 0.4927, 0.9853, 0.25], ["Y", 0.0147, 0.5073, 0.25], ["Y", 0.4927, 0.5073, 0.25], ["Y", 0.5073, 0.0147, 0.75], ["Y", 0.9853, 0.4927, 0.75], ["Y", 0.5073, 0.4927, 0.75], ["Rh", 0.3333, 0.6667, 0.5282], ["Rh", 0.6667, 0.3333, 0.0282], ["Rh", 0.6667, 0.3333, 0.4718], ["Rh", 0.3333, 0.6667, 0.9718], ["Si", 0.1672, 0.3345, 0.5], ["Si", 0.6655, 0.8328, 0.5], ["Si", 0.1672, 0.8328, 0.5], ["Si", 0.8328, 0.6655, 0.0], ["Si", 0.3345, 0.1672, 0.0], ["Si", 0.8328, 0.1672, 0.0], ["Si", 0.3345, 0.1672, 0.5], ["Si", 0.8328, 0.6655, 0.5], ["Si", 0.8328, 0.1672, 0.5], ["Si", 0.6655, 0.8328, 0.0], ["Si", 0.1672, 0.3345, 0.0], ["Si", 0.1672, 0.8328, 0.0]]}, "run_times": ["r²SCAN relaxation of the crystal, with a search for lower electronic states, in our DFT code (24 atoms): 152 s on 32 vCPUs (AMD EPYC).", "r²SCAN Fermi sheets at 295 K, with their orbits in a magnetic field, in our DFT code, in which at least one calculation stopped for want of memory: 200 s on 16 vCPUs (AMD EPYC).", "r²SCAN Fermi sheets at 295 K, with their orbits in a magnetic field, in our DFT code (24 atoms): 92 s on 16 vCPUs (Intel Xeon).", "r²SCAN Fermi sheets at 0 K, with their orbits in a magnetic field, in our DFT code, 2 runs (24 atoms): 77 to 125 s each on 16 vCPUs (Intel Xeon).", "PBEsol Fermi sheets at 295 K, with their orbits in a magnetic field, in our DFT code, in which at least one calculation stopped for want of memory: 191 s on 16 vCPUs (Intel Xeon).", "PBEsol Fermi sheets at 295 K, with their orbits in a magnetic field, in our DFT code (24 atoms): 139 s on 16 vCPUs (Intel Xeon).", "LAK Fermi sheets at 295 K, with their orbits in a magnetic field, in our DFT code, in which at least one calculation stopped for want of memory: 222 s on 16 vCPUs (AMD EPYC).", "LAK Fermi sheets at 295 K, with their orbits in a magnetic field, in our DFT code (24 atoms): 167 s on 16 vCPUs (Intel Xeon).", "HSE06 Fermi sheets at 295 K, with their orbits in a magnetic field, in our DFT code, in which at least one calculation stopped for want of memory: 270 s on 16 vCPUs (AMD EPYC).", "HSE06 Fermi sheets at 295 K, with their orbits in a magnetic field, in our DFT code (24 atoms): 145 s on 16 vCPUs (Intel Xeon).", "r²SCAN with spin–orbit coupling Fermi sheets at 295 K, with their orbits in a magnetic field, in our DFT code, in which at least one calculation stopped for want of memory: 1,663 s on 16 vCPUs (Intel Xeon).", "r²SCAN with spin–orbit coupling Fermi sheets at 295 K, with their orbits in a magnetic field, in our DFT code (24 atoms): 246 s on 16 vCPUs (Intel Xeon).", "r²SCAN Fermi sheets at 295 K, for the sum over their triangles, in our DFT code (24 atoms): 51 s on 16 vCPUs (AMD EPYC).", "PBEsol Fermi sheets at 295 K, for the sum over their triangles, in our DFT code (24 atoms): 144 s on 16 vCPUs (Intel Xeon).", "LAK Fermi sheets at 295 K, for the sum over their triangles, in our DFT code (24 atoms): 97 s on 16 vCPUs (AMD EPYC).", "HSE06 Fermi sheets at 295 K, for the sum over their triangles, in our DFT code (24 atoms): 186 s on 16 vCPUs (Intel Xeon).", "r²SCAN with spin–orbit coupling Fermi sheets at 295 K, for the sum over their triangles, in our DFT code (24 atoms): 228 s on 16 vCPUs (AMD EPYC)."]}